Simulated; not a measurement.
{"formula": "Rb2Pd3Se4", "space_group": "Fddd", "property": "point defect", "of": {"defect": "interstitial H"}, "method": {"name": "DD-RSH-CAM supercell at one k-point, with the atoms held where r²SCAN+rVV10 left them after a search in PBEsol, and corrected for its size", "program": "VASP 6.6.1, with our DFT code for the band gap and the permittivities, our DFT code for the step to the valence-band top, and pydefect 0.10.1 for the correction", "known_error": "This sort of defect wasn't checked systematically, but donors' levels deeper than 0.1 eV were 0.4 eV from measured ones on average, and anion vacancies' 0.2 eV. Any check of this hybrid's levels against measurement, here or in the notes, used r²SCAN's step from the supercell's highest filled level to the valence-band top. None was repeated with the hybrid's own step, which is used here. That step is calculated in our DFT code, and is taken to be the same in VASP."}, "notes": ["Charges from +1 to −1 were calculated, in a supercell of 54 atoms whose images lie 11.0 Å apart. There, at one mean-value k-point, away from Γ, VASP relaxed ten defect structures with PBEsol, and then, with r²SCAN+rVV10, the best at each charge that the defect held. A relaxation stops, often at its first step in the second functional, once it is predicted to gain under 4 meV more in the first or 8 meV in the second, and that gain is counted. One that runs out of steps may have up to 50 meV left. The size correction (after Kumagai and Oba) uses a static permittivity of 8.7 to 10.7 by axis.", "Only its likeliest places were calculated, so a lower one may have been missed. Only the nearest neighbours are listed, so longer bonds may be left out."], "caution": "The crystal's structure or ground state is in some doubt; see the notes after the results.", "values": {"host_band_gap_eV": 2.06, "stable_charges": [1, 0], "transition_levels": [{"charges": "+1/0", "above_valence_band_eV": 1.23, "below_conduction_band_eV": 0.83}]}, "structure": {"origin_choice": 2, "cell": {"a": 6.36, "b": 11.051, "c": 26.861}, "sites": [["Rb", "16g", 0.125, 0.125, 0.5502], ["Pd", "8a", 0.125, 0.125, 0.125], ["Pd", "16g", 0.125, 0.125, 0.3746], ["Se", "32h", 0.1217, 0.2914, 0.0637]], "relaxed_in": "r²SCAN+rVV10", "starting_structure": "a calculated one from the Materials Project"}, "ground_state": {"method": "r²SCAN+rVV10", "program": "our DFT code", "energy_above_hull_meV_per_atom": 0, "magnetic_order": "none"}, "notes_on_the_results": {"notes": ["VASP then ran DD-RSH-CAM on three of the defect's structures and on the perfect cell, with the atoms held. Those are the states that were stable in r²SCAN or might become so, and the hybrid hasn't tested any other charge. The valence-band top is the perfect cell's highest level, moved by DD-RSH-CAM's own step from its k-point to the true top, and the gap of 2.1 eV is DD-RSH-CAM's by our DFT code. The step from the perfect cell's highest filled level to the valence-band top is 0.20 eV, by two DD-RSH-CAM runs in our DFT code on r²SCAN+rVV10's structures: the perfect supercell at its one k-point, and the crystal's own cell on a k-mesh. Having only one k-point shifts that level, usually downwards through the exact exchange, and counting the step from it cancels that error. DD-RSH-CAM's share of exact exchange falls from 100% at short range to 14% at long range, which is the inverse of the crystal's electronic permittivity, and is half way between at 0.4 Å. Where a band edge is made of d levels whose shell isn't full, DD-RSH-CAM's gap can be far too wide: by 1 to 3 eV in the monoxides from MnO to NiO (Liu et al., 2020, J. Phys.: Condens. Matter 32, 015502). In our tests it is 0.7 eV too wide in TiO₂, whose shell is empty, and in LiCoO₂, whose cobalt has no moment, it is 6.5 eV where HSE06 gives 4.2.", "As the Fermi level rises through the gap, the defect's charge goes from +1 to 0. (+1/0) lies 1.23 eV above the valence-band top and 0.83 eV below the conduction-band bottom. No negative state was found to be stable in the gap (though the crossing (0/−1) lies only 0.04 eV inside the conduction band).", "Counting from the valence-band top, the study from r²SCAN+rVV10's energies, in HSE06's gap of 1.6 eV, has (+1/0) at 0.90 eV. That puts (+1/0) 0.73 eV below HSE06's conduction-band bottom.", "At a charge of +1, it has 2 Pd at 1.71 Å. At a charge of 0, with one unpaired electron and 46% of the atoms' spin on one Pd, it has 2 Pd at 1.69 Å.", "The remaining notes are on the crystal's structure and ground state.", "At its size, the gap in r²SCAN+rVV10 is typically 20 to 40% too narrow, by our tests, and can be under half the real one."]}, "run_times": {"this_property": ["Our DFT code, r²SCAN DFPT permittivity and Born charges with their ground state (18 atoms, 75 k-points, further k-points of its own for the field's response): 32 s on 16 vCPUs (AMD EPYC).", "Our DFT code, RPA@r²SCAN dielectric matrix at one q-point with its ground state (18 atoms, 3 k-points, 1,969 empty bands, 150 eV screening cutoff): 92 s on 16 vCPUs (AMD EPYC).", "Our DFT code, DD-RSH-CAM single point (18 atoms, 50 k-points): 5.1 min on 32 vCPUs (AMD EPYC).", "Our DFT code, DD-RSH-CAM's screened stand-in single point with band energies (18 atoms, 50 k-points, bands at 4 k-points): 7.4 min on 32 vCPUs (AMD EPYC).", "Our DFT code, r²SCAN single point, 2 runs (18 atoms): 17 s (20 k-points) and 32 s (96 k-points) on 4 vCPUs (AMD EPYC).", "Our DFT code, r²SCAN single point with band energies, 3 runs (18 atoms, 20 k-points): from 12 s (bands at 34 k-points) to 15 s (bands at 43 k-points) on 16 vCPUs (AMD EPYC), summing to 40 s.", "Our DFT code, HSE06 single point with band energies (18 atoms, 50 k-points, bands at 4 k-points): 5.9 min on 32 vCPUs (AMD EPYC).", "Our DFT code, r²SCAN single point with band energies (18 atoms, 75 k-points, bands at 4 k-points): 14 s on 4 vCPUs (AMD EPYC).", "Our DFT code, r²SCAN DFPT Γ-point phonons, permittivity and Born charges with their ground state (18 atoms, 75 k-points, further k-points of its own for the field's response): 2.0 min on 16 vCPUs (AMD EPYC).", "pydefect, finite-size charge corrections, 15 runs: 1 to 3 s each on 4 vCPUs (AMD EPYC), summing to 30 s.", "Our DFT code, DD-RSH-CAM single point of the perfect supercell for the step to the valence-band top (54 atoms, 1 k-point): 76 s on 16 vCPUs (Intel Xeon).", "Our DFT code, DD-RSH-CAM single point with band edges for the step to the valence-band top (18 atoms, 50 k-points): 2.4 min on 16 vCPUs (Intel Xeon).", "Its runs, timed or not, include those on the perfect crystal, and the semilocal search for the defect's structures."]}}